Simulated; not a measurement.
{"formula": "Sr2Eu2SnF10", "space_group": "I4/mmm", "property": "Bader charges", "method": {"name": "r²SCAN, with Bader's analysis of the density", "program": "our DFT code", "known_error": "In our tests on over 100 crystals, our DFT code's and VASP's mean charges of an element differed by 0.01 e in the median, and by about 0.3 e at most, in perchlorates, where our DFT code's match a calculation with all the electrons."}, "notes": ["A Bader charge is not an oxidation state: in a salt it's usually smaller, and in an alloy it also counts how the atoms share the space.", "Our own script averages the atoms' charges, and gives any maximum of the density on a bond between two like atoms of a non-metal or metalloid to those atoms.", "Electrons between the atoms, as in an electride, count as an atom's unless the density has a maximum there.", "The values leave out spin–orbit coupling.", "The remaining notes are on the crystal's structure and ground state.", "r²SCAN can make the volume of a compound of divalent Eu 5% too small.", "Going by its formulas, the lowest mixture of competing phases holds more trivalent Eu than the crystal does. r²SCAN binds that ion too weakly, and so puts the crystal too low against that mixture, by up to about 40 meV per atom.", "r²SCAN can choose the wrong magnetic order in a metal."], "caution": "The crystal's structure or ground state is in some doubt; see the notes after the results.", "structure": {"cell": {"a": 4.104, "c": 29.018}, "sites": [["Sr", "4e", 0, 0, 0.2002], ["Eu", "4e", 0, 0, 0.3999], ["Sn", "2a", 0, 0, 0], ["F", "4d", 0, 0.5, 0.25], ["F", "8g", 0, 0.5, 0.0511], ["F", "8g", 0, 0.5, 0.1505]], "relaxed_in": "r²SCAN", "starting_structure": "a calculated one, made by putting other elements into a structure from the Materials Project or the Crystallography Open Database and relaxing it with the learned potential PET-OMat"}, "values": {"mean_charges_e": {"Sr": 1.72, "Eu": 1.75, "Sn": 1.61, "F": -0.85}, "mean_basin_volumes_Å3": {"Sr": 16.4, "Eu": 18.1, "Sn": 19.8, "F": 15.4}}, "ground_state": {"method": "r²SCAN", "program": "our DFT code", "energy_above_hull_meV_per_atom": 118, "magnetic_order": "ferromagnetic", "kind_of_order_is_decided_in_this_method": false}, "notes_on_the_results": {"notes": ["The remaining notes are on the crystal's structure and ground state.", "The magnetic order is undecided, since the lowest states are too close to rank with confidence.", "r²SCAN puts europium's filled 4f states too high, which often closes a gap, and then makes its magnetic order unreliable. In that functional the crystal's electrons nearly fill whole bands, so the real one may well be a semiconductor.", "Spin–orbit coupling takes the ground state's density of states at the Fermi level from 0.22 to 0.80 per eV per atom. So large a change may come from a sharp peak, and is then unreliable."]}, "run_times": {"this_property": ["Our DFT code, r²SCAN single point with Bader charges (15 atoms, 400 k-points, spin-polarised): 25 s on 16 vCPUs (AMD EPYC)."]}}